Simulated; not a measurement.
{"formula": "Zn3Fe8GaO16", "space_group": "Pm", "property": "relaxed structure and formation energy", "method": {"name": "r²SCAN+U (U = 2.5 eV on Fe)", "program": "dft", "known_error": "On oxides and halides with a U in our tests, it missed measured formation enthalpies by 0.03 eV per atom and volumes by 1% on average. Its competing phases and elements may have used one too. Put on one zero, their energies agreed within 0.13 meV per atom in nine of ten, but about one magnetic run in fifty ended in another state."}, "notes": ["A learned potential took the relaxation's first steps, and DFT finished it. No distortion of lower symmetry was looked for, except any that an order of spins or orbitals brings, so the crystal may be unstable against one.", "The hull is built from a list of measured and predicted phases of these elements, in the same method. Most of those were relaxed by a learned potential and then loosely by DFT, which in a few left the potential's cell as it was.", "The energies of the metals with a U, and of O₂, F₂ and Cl₂, each have a shift that is fitted to measured formation enthalpies.", "A label such as Zn1 counts that element's sites, in the structure's order.", "The formation energy is relative to hcp Zn, Fe's fitted energy, α-Ga and O₂'s fitted energy.", "In our tests on oxides, the gap in r²SCAN with a U missed measured ones by 0.5 eV on average, and was about as often too wide as too narrow.", "r²SCAN+U can choose the wrong magnetic order, or give one to a crystal that really has none.", "With a U, an order of the d orbitals can distort a crystal far more than it really does."], "caution": "Some of these results are doubtful; see the notes after them.", "structure": {"cell": {"a": 5.955, "b": 5.998, "c": 8.425, "beta": 90.21}, "sites": [["Zn", "1a", 0, 0, 0], ["Zn", "1a", 0.4977, 0, 0.2443], ["Zn", "1b", 0.5027, 0.5, 0.4988], ["Fe", "1a", 0.2481, 0, 0.6207], ["Fe", "1a", 0.7437, 0, 0.6229], ["Fe", "1b", 0.2484, 0.5, 0.1243], ["Fe", "1b", 0.7488, 0.5, 0.1239], ["Fe", "2c", 0.4961, 0.2459, 0.8681], ["Fe", "2c", 0.9999, 0.2495, 0.3734], ["Ga", "1b", 0.9927, 0.5, 0.7452], ["O", "1a", 0.2254, 0, 0.3779], ["O", "1a", 0.269, 0, 0.8673], ["O", "1a", 0.729, 0, 0.8647], ["O", "1a", 0.7693, 0, 0.3834], ["O", "1b", 0.2308, 0.5, 0.3627], ["O", "1b", 0.2541, 0.5, 0.8748], ["O", "1b", 0.7383, 0.5, 0.8786], ["O", "1b", 0.7687, 0.5, 0.3598], ["O", "2c", 0.4978, 0.2729, 0.1078], ["O", "2c", 0.5082, 0.238, 0.6347], ["O", "2c", 0.9877, 0.2476, 0.6166], ["O", "2c", 0.9986, 0.2709, 0.1321]], "relaxed_in": "r²SCAN+U (U = 2.5 eV on Fe)", "before_relaxation": {"source": "a guess, made by putting other elements into another crystal's structure, and relaxing or resizing it with learned potentials", "space_group": "P-4m2", "cell": {"a": 5.949, "c": 8.418}, "sites": [["Zn", "1a", 0, 0, 0], ["Zn", "2g", 0, 0.5, 0.2496], ["Fe", "4j", 0.2465, 0, 0.3751], ["Fe", "4k", 0.2502, 0.5, 0.8769], ["Ga", "1c", 0.5, 0.5, 0.5], ["O", "4j", 0.2316, 0, 0.6148], ["O", "4j", 0.2699, 0, 0.1373], ["O", "4k", 0.2408, 0.5, 0.628], ["O", "4k", 0.2692, 0.5, 0.1159]]}}, "values": {"formation_energy_eV_per_atom": -1.724, "energy_above_hull_meV_per_atom": 16, "band_gap_eV": 0.26, "density_g_per_cm3": 5.35, "volume_Å3_per_atom": 10.75, "magnetic_order": "ferrimagnetic", "kind_of_order_is_decided_in_this_method": true, "net_moment_μB_per_formula_unit": 1.0, "dimensions_of_bonding": 3, "is_polar": true, "nearest_neighbours_Å": {"Ga–O": 1.86, "Zn–O": 1.94, "Fe–O": 1.97}, "neighbours": {"Zn1 and Zn3": "4 O at 1.94 to 1.98 Å [ZnO₄ tetrahedron]", "Zn2": "4 O (1 at 1.98, 1 at 1.99 and 2 at 2.00 Å) [ZnO₄ tetrahedron]", "Fe1": "6 O at 2.05 to 2.15 Å [FeO₆ octahedron, angles 84 to 96°]", "Fe2, Fe3, Fe4, Fe5 and Fe6": "6 O at 1.97 to 2.10 Å [FeO₆ octahedron, angles 84 to 96°]", "Ga": "4 O (2 at 1.86, 1 at 1.89 and 1 at 1.90 Å) [GaO₄ tetrahedron]", "O1, O2, O3, O4, O5, O8, O9, O10 and O12": "1 Zn at 1.94 to 2.00 Å and 3 Fe at 1.97 to 2.11 Å", "O6, O7 and O11": "1 Ga at 1.86 to 1.90 Å and 3 Fe at 2.05 to 2.15 Å"}, "shortest_distances_of_other_pairs_Å": {"Fe–Fe": 2.94, "Zn–Fe": 3.47, "Fe–Ga": 3.48, "Zn–Ga": 3.57, "Zn–Zn": 3.6}, "lowest_mixture_of_other_formulas": [{"formula": "ZnFe2O4", "space_group": "Fd-3m", "share_of_atoms": 0.625, "formation_energy_eV_per_atom": -1.705, "structure_is_from": "the Materials Project"}, {"formula": "Fe3O4", "space_group": "Imma", "share_of_atoms": 0.25, "formation_energy_eV_per_atom": -1.65, "structure_is_from": "the Materials Project"}, {"formula": "ZnGa2O4", "space_group": "Fd-3m", "share_of_atoms": 0.125, "formation_energy_eV_per_atom": -2.097, "structure_is_from": "the Materials Project"}], "energy_above_that_mixture_meV_per_atom": 16}, "notes_on_the_results": {"notes": ["The crystal's relaxation began in space group P-4m2 with 28 atoms in the primitive cell, and didn't keep that symmetry.", "Through its 4 O, each Zn shares corners with 12 Fe. Through their 6 O, Fe1, Fe2 and Fe5 each share edges with 6 Fe, and corners with 4 Zn and 2 Ga. Through their 6 O, Fe3, Fe4 and Fe6 each share edges with 6 Fe, and corners with 5 Zn and 1 Ga. Through its 4 O, Ga shares corners with 12 Fe.", "Another structure of this formula, one built by analogy with a form of Zn₃MnFe₈O₁₆, in space group P-4m2, lies 3 meV per atom above the crystal, which counts as a tie, and has nearly the same volume.", "Against the structure on which the magnetic orders were first compared, the lowest one's relaxation shifts atoms by up to 0.07 Å.", "Occupations of the d shells' natural orbitals, out of 1 for each spin, with U = 2.5 eV on Fe: Fe5, majority 1.00 × 3, 0.99 × 2 and minority 0.28, 0.26, 0.09 × 2, 0.08; Fe2, majority 1.00 × 3, 0.99 × 2 and minority 0.27, 0.25, 0.14, 0.08, 0.07; Fe1, majority 1.00 × 3, 0.99 × 2 and minority 0.90, 0.15, 0.11, 0.04 × 2; Fe6, majority 1.00 × 3, 0.99 × 2 and minority 0.28, 0.26, 0.09, 0.08 × 2. Other sites are left out.", "The electrons with a U may settle in several states, and this is the lowest that a search found in this cell. The orbitals with a U have less symmetry than the starting structure, and the atoms were free to follow.", "Whether the band gap is direct is left open, since the calculated cell is nearly 2 copies of a smaller one, whose bands it folds together."]}, "run_times": {"relaxation_and_ground_state": ["The learned potential PET-OMat, first guess at the structure, which DFT may not use (28 atoms): 10 s on 4 vCPUs (AMD EPYC).", "r²SCAN+U single point (28 atoms, 36 k-points, spin-polarised): 73 s on 4 vCPUs (AMD EPYC).", "r²SCAN+U single point, 21 runs (spin-polarised): from 83 s to 21 min (both of those: 28 atoms, 96 k-points, light settings) on 16 vCPUs (AMD EPYC), summing to 2.0 h.", "r²SCAN+U single point (56 atoms, 144 k-points, spin-polarised): 27 min on 32 vCPUs (Intel Xeon).", "r²SCAN+U search for the lowest filling of the orbitals, 3 runs (28 atoms, 8 k-points, spin-polarised, light settings): 2.8 to 5.7 min each on 4 vCPUs (AMD EPYC), summing to 13 min.", "r²SCAN+U search for the lowest filling of the orbitals (56 atoms, 9 k-points, spin-polarised, light settings): 99 s on 16 vCPUs (AMD EPYC).", "r²SCAN+U single point, 3 runs (28 atoms): from 40 s to 59 s (both of those: 36 k-points, spin-polarised) on 4 vCPUs (AMD EPYC), summing to 2.3 min.", "r²SCAN+U single point, 51 runs (spin-polarised): from 21 s (28 atoms, 96 k-points, light settings) to 7.2 min (28 atoms, 288 k-points) on 16 vCPUs (AMD EPYC), summing to 79 min.", "r²SCAN+U relaxation, 14 runs (spin-polarised): from 73 s (28 atoms, 150 k-points, 7 steps) to 13 min (56 atoms, 80 k-points, 12 steps) on 16 vCPUs (AMD EPYC), summing to 80 min.", "r²SCAN+U relaxation, 2 runs (28 atoms, 64 k-points, spin-polarised): 15 min (10 steps) and 25 min (9 steps) on 16 vCPUs (AMD EPYC).", "r²SCAN+U relaxation, with its SCF unconverged (28 atoms, 64 k-points, spin-polarised): 3.7 min on 16 vCPUs (AMD EPYC).", "r²SCAN+U single point, with its SCF unconverged (56 atoms, 144 k-points, spin-polarised): 38 min on 16 vCPUs (AMD EPYC).", "r²SCAN+U single point with band energies, 3 runs (28 atoms, 140 k-points, spin-polarised): from 58 s (bands at 20 k-points) to 1.9 min (bands at 149 k-points) on 16 vCPUs (AMD EPYC), summing to 4.5 min.", "Together these used 114 vCPU-hours."]}}